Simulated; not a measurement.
{"formula": "Th2CuSi3", "space_group": "P-6m2", "property": "electric field gradients and quadrupole couplings", "method": {"name": "r²SCAN", "program": "dft", "known_error": "In our tests on 74 crystals, 83 quadrupole couplings of various elements lay typically 10% from the measured ones, and within 25% four times in five, though small ones can be far off."}, "notes": ["The gradients are for atoms at rest. Vzz is the tensor's principal value of largest size. A coupling is the size of eQVzz/h, for the isotope's tabulated quadrupole moment Q (Stone, IAEA, INDC(NDS)-0833, 2021). A site's number counts its element's sites in the structure's order.", "Spin–orbit coupling is left out, which can move the gradients at and beside Th. In our tests it moved some heavy elements' by next to nothing, and Bi's in Bi₂Se₃ by over half.", "We haven't compared a gradient at Th with measurement, so the known error doesn't cover it."], "caution": "Some of these results are doubtful; see the notes after them.", "structure": {"cell": {"a": 4.132, "c": 8.19}, "sites": [["Th", "2g", 0, 0, 0.2546], ["Cu", "1c", "1/3", "2/3", 0], ["Si", "1d", "1/3", "2/3", 0.5], ["Si", "1e", "2/3", "1/3", 0], ["Si", "1f", "2/3", "1/3", 0.5]], "relaxed_in": "r²SCAN", "starting_structure": "a calculated one from the Materials Project"}, "values": {"sites": {"Th": {"Vzz_1e21_V_per_m2": -2.09, "asymmetry": 0.0, "isotope": "229Th", "quadrupole_coupling_size_MHz": 157, "highest_NQR_line_MHz": 47.2}, "Cu": {"Vzz_1e21_V_per_m2": 4.34, "asymmetry": 0.0, "Vzz_axis": "along c", "isotope": "63Cu", "quadrupole_coupling_size_MHz": 23.1, "highest_NQR_line_MHz": 11.6}, "Si1": {"Vzz_1e21_V_per_m2": -3.16, "asymmetry": 0.0}, "Si2": {"Vzz_1e21_V_per_m2": 0.09, "asymmetry": 0.0}, "Si3": {"Vzz_1e21_V_per_m2": -2.9, "asymmetry": 0.0}}}, "ground_state": {"method": "r²SCAN", "program": "dft", "energy_above_hull_meV_per_atom": 12, "magnetic_order": "none"}, "notes_on_the_results": {"notes": ["By Löwdin's projections, Cu's d orbitals hold 9.65 electrons, and dxy + dx²−y² − (dxz + dyz)/2 − dz² is −0.04, with z along the axis of Vzz. These counts move charge from anions to cations, so they compare only between sites with like neighbours, and to about 0.03 electron. A positive imbalance makes Vzz more positive, but uneven p orbitals, which aren't counted, often outweigh it.", "At Th, Si1, Si2 and Si3, a coarser mesh of k-points may change the gradient by up to a quarter, or by 0.04 × 10²¹ V/m² where it is small."]}, "run_times": {"this_property": ["r²SCAN single point with electric field gradients, 2 runs (6 atoms): 17 s (2,048 k-points) and 23 s (4,000 k-points) on 4 vCPUs (AMD EPYC).", "r²SCAN single point (6 atoms, 864 k-points): 9 s on 4 vCPUs (AMD EPYC).", "Together these used 3.3 vCPU-minutes."]}}